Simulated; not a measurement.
{"formula": "FeCr2O4", "space_group": "Fd-3m", "property": "relaxed structure and ground state", "method": {"name": "vdW-DF2", "program": "VASP 6.6.1", "in_general": "The crystal is relaxed with density functional theory in VASP, a plane-wave PAW code, using vdW-DF2, a nonlocal van der Waals functional, with spin. DFT starts from a learned potential's guess (PET-MAD or PET-OMat) where that lies near the starting structure, and from the starting structure too where the guess goes far. A few collinear magnetic orders are tried wherever a moment survives, and the relaxation keeps the starting symmetry unless such an order lowers it. All this is at 0 K, for perfectly ordered crystals, without zero-point energy, spin–orbit coupling or a Hubbard U. VASP gives the energies, forces and stresses, and our own optimiser moves the atoms and the cell, with the stress corrected for the finite cutoff.", "caveats": ["This functional's exchange is a GGA's, which makes a magnetic insulator's gap far too narrow, or closes it. In our test rev-vdW-DF2 gave NiCl₂ 1.0 eV, where HSE06 gave 4.2.", "The ground state's runs didn't search the filling of the open d or f shell, so a state of lower energy, perhaps with a gap, may have been missed."]}, "notes": ["This functional's exchange is a GGA's, which makes a magnetic insulator's gap far too narrow, or closes it. In our test rev-vdW-DF2 gave NiCl₂ 1.0 eV, where HSE06 gave 4.2."], "values": {"volume_Å3_per_atom": 11.15, "density_g_per_cm3": 4.76, "formation_energy_eV_per_atom": -2.058, "band_gap_eV": 0.0, "magnetic_order": "ferrimagnetic", "net_spin_moment_μB_per_formula_unit": 2.0, "largest_atomic_spin_moment_μB": 3.13}, "structure": {"origin_choice": 2, "cell": {"a": 8.546}, "sites": [["Fe", "8a", 0.125, 0.125, 0.125], ["Cr", "16d", 0.5, 0.5, 0.5], ["O", "32e", 0.2617, 0.2617, 0.2617]], "relaxed_in": "vdW-DF2", "starting_structure": "a measured one from the Crystallography Open Database", "before_relaxation": {"space_group": "Fd-3m", "origin_choice": 2, "cell": {"a": 8.376}, "sites": [["Fe", "8a", 0.125, 0.125, 0.125], ["Cr", "16d", 0.5, 0.5, 0.5], ["O", "32e", 0.2627, 0.2627, 0.2627]]}}, "measured": ["Measured at an unlisted temperature: a = 8.376 Å (Lenaz et al., Physics and Chemistry of Minerals, 2004; COD 9007325). The relaxed volume is 6.2% larger. In the measured cell, the relaxed fractional coordinates put every atom within 0.02 Å of its measured place."], "notes_on_the_results": {"notes": ["Relaxed FeCr₂O₄: space group Fd-3m, 14 atoms in the primitive cell, 11.15 Å³ per atom, 4.76 g/cm³", "Neighbours: Fe has 4 O at 2.02 Å [FeO₄ tetrahedron]. Cr has 6 O at 2.04 Å [CrO₆ octahedron, angles 84 to 96°]. O has 1 Fe at 2.02 Å and 3 Cr at 2.04 Å. The shortest Cr–Cr distance is 3.02 Å, Fe–Cr 3.54 Å and Fe–Fe 3.70 Å.", "Formation energy: −2.058 eV per atom, from ferromagnetic bcc Fe (space group Im-3m), antiferromagnetic bcc Cr (space group Im-3m) and O₂ molecules.", "Magnetism: undecided, since the lowest states are too close to rank with confidence. One has a net moment of 1.0 μB per formula unit, and the results here are for another, which is ferrimagnetic, with a net moment of 2.00 μB per formula unit (μ₀M = 0.299 T). Spins are parallel out to 3.02 Å, and opposed in all of the Cr–Fe pairs at 3.54 Å and in none of the Fe–Fe pairs at 3.70 Å. The moments within atomic spheres, whose radii are about 0.4 of each atom's shortest bond and so grow with it, are Fe −3.13, Cr 2.42, O −0.04 μB.", "This is the lowest state found from 19 collinear starts. On the structure relaxed from parallel spins, rougher runs with fewer k-points give the states these energies in meV per Fe or Cr atom, by the share of pairs that are opposed: this order (none of Cr–Cr at 3.04 Å, all of Cr–Fe at 3.56 Å and none of Fe–Fe at 3.72 Å), −102; half of Cr–Cr at 3.04 Å, 3/4 of Cr–Fe at 3.56 Å and none of Fe–Fe at 3.72 Å, −98; 2/3 of Cr–Cr at 3.04 Å, half of Cr–Fe at 3.56 Å and half of Fe–Fe at 3.72 Å, −86; parallel, 0. With each relaxed and with the full k-points, this state lies 105 meV per Fe or Cr atom below parallel spins. The list leaves out further states, from −82 up.", "The Fe ions lie on a symmetry axis with their d level partly filled. Uniform strains that split it led to no clearly lower state, but no run started from a Jahn–Teller distortion that alternates from ion to ion. So vdW-DF2 could have missed a gap that needs such a distortion, or an order of the orbitals or charges.", "Band gap (vdW-DF2): none, so it is a metal. The density of states at the Fermi level, averaged over about 0.1 eV, is 0.94 per eV per atom. Its spin polarisation is 100%, in favour of the majority spin. It is a half-metal: the minority spin has a gap of 1.65 eV, with the Fermi level 1.36 eV above the gap's lower edge."]}, "run_times": {"this_calculation": ["VASP, vdW-DF2 single point, 29 runs (14 atoms): from 46 s (3×3×3 k-mesh, spin-polarised, light settings) to 7.1 min (432 k-points, spin-polarised) on 16 vCPUs, summing to 76 min.", "VASP, vdW-DF2 single point, 3 runs (28 atoms, spin-polarised): from 3.8 min (64 k-points, light settings) to 32 min (216 k-points) on 32 vCPUs, summing to 44 min.", "The learned potential PET-OMat, finite-difference Hessian to precondition DFT's relaxation, 4 runs: from 9 s (14 atoms) to 15 s (28 atoms) on 4 vCPUs (AMD EPYC), summing to 47 s.", "VASP, vdW-DF2 relaxation, 3 runs (14 atoms, 5×5×5 k-mesh, spin-polarised): from 5.4 min to 8.7 min (both of those: 4 steps) on 16 vCPUs, summing to 20 min.", "VASP, vdW-DF2 relaxation (28 atoms, 36 k-points, spin-polarised, 4 steps): 31 min on 32 vCPUs (Intel Xeon).", "VASP, vdW-DF2 single point with band energies (14 atoms, 432 k-points, bands at 49 k-points, spin-polarised): 3.0 min on 16 vCPUs (AMD EPYC).", "Together these used 67 vCPU-hours."]}}